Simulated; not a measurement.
{"formula": "Sr4RhAg3", "space_group": "Pmm2", "property": "electric field gradients and quadrupole couplings", "method": {"name": "r²SCAN", "program": "dft", "known_error": "In our tests on 74 crystals, 83 quadrupole couplings of various elements lay typically 10% from the measured ones, and within 25% four times in five, though small ones can be far off."}, "notes": ["The gradients are for atoms at rest. Vzz is the tensor's principal value of largest size. A coupling is the size of eQVzz/h, for the isotope's tabulated quadrupole moment Q (Stone, IAEA, INDC(NDS)-0833, 2021). A site's number counts its element's sites in the structure's order."], "caution": "Some of these results are doubtful; see the notes after them.", "values": {"sites": {"Sr1": {"Vzz_1e21_V_per_m2": -1.59, "asymmetry": 0.06, "Vzz_axis": "along c (towards a neighbouring Rh)", "isotope": "87Sr", "quadrupole_coupling_size_MHz": 11.7, "highest_NQR_line_MHz": 1.96}, "Sr2": {"Vzz_1e21_V_per_m2": 0.81, "asymmetry": 0.48, "Vzz_axis": "along b", "isotope": "87Sr", "quadrupole_coupling_size_MHz": 6.01, "highest_NQR_line_MHz": 0.983}, "Sr3": {"Vzz_1e21_V_per_m2": -2.9, "asymmetry": 0.21, "Vzz_axis": "along a", "isotope": "87Sr", "quadrupole_coupling_size_MHz": 21.4, "highest_NQR_line_MHz": 3.55}, "Sr4": {"Vzz_1e21_V_per_m2": -3.79, "asymmetry": 0.87, "Vzz_axis": "along a", "isotope": "87Sr", "quadrupole_coupling_size_MHz": 27.9, "highest_NQR_line_MHz": 4.36}, "Rh": {"Vzz_1e21_V_per_m2": -3.15, "asymmetry": 0.81}, "Ag1": {"Vzz_1e21_V_per_m2": 8.66, "asymmetry": 0.7}, "Ag2": {"Vzz_1e21_V_per_m2": 5.5, "asymmetry": 0.32}, "Ag3": {"Vzz_1e21_V_per_m2": -5.37, "asymmetry": 0.62}}}, "structure": {"cell": {"a": 4.416, "b": 4.668, "c": 11.604}, "sites": [["Sr", "1a", 0, 0, 0], ["Sr", "1b", 0, 0.5, 0.3043], ["Sr", "1c", 0.5, 0, 0.5385], ["Sr", "1d", 0.5, 0.5, 0.7969], ["Rh", "1a", 0, 0, 0.7284], ["Ag", "1b", 0, 0.5, 0.597], ["Ag", "1c", 0.5, 0, 0.2256], ["Ag", "1d", 0.5, 0.5, 0.09]], "relaxed_in": "r²SCAN", "starting_structure": "a calculated one from the Alexandria database"}, "ground_state": {"method": "r²SCAN", "program": "dft", "energy_above_hull_meV_per_atom": 21, "magnetic_order": "none"}, "notes_on_the_results": {"notes": ["At Rh, Ag1, Ag2 and Ag3, a coarser mesh of k-points may change the gradient by up to a quarter, or by 0.04 × 10²¹ V/m² where it is small.", "Where the asymmetry is near 1, Vzz's sign and axis say little."]}, "run_times": {"this_property": ["r²SCAN single point with electric field gradients, 2 runs (8 atoms): 20 s (792 k-points) and 34 s (1,560 k-points) on 16 vCPUs (AMD EPYC)."]}}